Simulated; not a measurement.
{"material": "amorphous SiO₂/largely crystalline HfO₂ with an oxide layer of 50% La and 50% Pm", "family": "dipole layers between amorphous silica and largely crystalline hafnia", "design": {"dopant": "La", "codopant": "Pm", "share": 50}, "added_cations_1e14_per_cm2": {"La": 3.63, "Pm": 3.63}, "method": "Learned potentials made this structure. NEP89 quenched the two films, and PET-MAD relaxed them, and then, with every mass set to 25 u, melted the middle of the stack at 5000 K, held it at 3200 K for 4.5 ps, cooled it to 1400 K in 9 ps and then to 100 K, and relaxed it. r²SCAN in our DFT code at 500 eV (PAW, Γ point, dipole correction) then relaxed it for up to 12 steps, towards 0.12 eV/Å. Atoms tagged 0 stayed where the potentials put them, and those tagged 2 moved as one body. The undoped stacks' and crystalline oxides' values were calculated beforehand in our DFT code, with the same PAW files. A threshold shift is the vacuum step of a blank, which is the same stack with a layer of HfO₂, less this stack's. The learned potential is poor for open 4f shells, so it melted La in place of Pm, and only the DFT relaxation tells the two apart. There Pm is trivalent, with its 4f electrons held in the core, so their levels are left out of the gap.", "check_against_measurements": "This method missed its check: for six elements, differences between mean shifts were 0.32 V off, where 0.25 was allowed and predicting no change gives 0.44. That supports a large change's direction, and not its size. The other quantities are unchecked. No measured shift was compared for Pm.", "limits": "There is no silicon channel, gate metal or fixed charge, and the layer was put at the interface by hand. The potentials have no explicit long-range electrostatics. PET-MAD's energies favour large dipoles more than r²SCAN's do, so it probably exaggerates differences between layers. The slab's free faces can set its gap. The melt's height is fixed by an assumed volume for each oxide, which the added thickness mostly repeats.", "note": "This is one small glass. Its step scatters from glass to glass by 0.6 to 1.2 V, depending on the layer, so only the mean of many is a prediction. A state's shares are as our DFT code divides it among the atoms, and another division would give other shares.", "caution": "Some of these results are doubtful; see the notes after them.", "zero_of_the_shifts": "The blank only adds HfO₂ to HfO₂, which should shift nothing, yet its vacuum step lies 0.26 ± 0.05 V from that of the stack with no layer, for an unknown cause. So the zero of these shifts is unsure by about that much, and those from the blank were mostly more negative than the measured ones.", "threshold_shift_of_all_cells_V": {"mean": -0.675, "standard_error": 0.064, "cells": 128, "mean_from_the_stack_with_no_layer": -0.411}, "r2SCAN": {"vacuum_step_hafnia_less_silica_eV": 0.185, "slab_gap_eV": 3.779, "highest_filled_state_shares": {"O": 0.93, "Si": 0.0, "Hf": 0.02, "La": 0.01, "Pm": 0.03}, "lowest_empty_state_shares": {"O": 0.41, "Si": 0.11, "Hf": 0.0, "La": 0.46, "Pm": 0.01}, "threshold_shift_V": -1.101, "largest_force_left_eV_per_angstrom": 0.067, "dopants": {"La": {"effective_coordination_number": 4.61, "oxygen_bond_angstrom": 2.379, "share_of_its_oxygens_on_Si": 0.56, "share_of_its_oxygens_on_Hf": 0.44}, "Pm": {"effective_coordination_number": 5.5, "oxygen_bond_angstrom": 2.354, "share_of_its_oxygens_on_Si": 0.3, "share_of_its_oxygens_on_Hf": 0.8}}, "Si_O_Si_bridges": 41, "oxygens_on_one_Si": 14, "O_O_bonds": 0}, "structure_from_the_learned_potentials": {"cell_angstrom": [10.5, 10.5, 30.0], "elements": "O O O O O O O O O O Si O O Si O Si O Si Si Si O O Si O Si Si O O O O O O O O O Si Si Si Si O O O O Si Si Si Si O O O O O O Si O Si Si Si O Si Si O O O Si O O O O O O O O O Hf O O Hf O O O O Hf Hf O Hf Hf O O O O O O O Hf Hf Hf O O O Hf O O O O Hf O O O O O Hf Hf O O O O Hf O O O Hf Hf O O Hf Hf O O O Hf O Hf O O Hf Hf O Hf O Hf O O O O La La O O O Pm O Pm O La Pm O Pm O O La O O O", "tags": "11111101011001100110110011000111111010000000110010101101010001010100000021221212222211112112111112211221111222121222221121212211222221111121221111111111111111111111", "positions_angstrom": [[1.681, 4.804, 11.776], [3.256, 6.618, 12.988], [9.3, 9.9, 10.927], [2.957, 1.944, 11.349], [9.659, 4.891, 11.415], [4.564, 0.094, 18.873], [4.453, 9.65, 7.03], [2.916, 9.894, 14.084], [8.537, 1.467, 6.581], [8.77, 7.213, 10.778], [3.176, 5.374, 12.015], [7.376, 3.233, 5.268], [0.946, 4.693, 7.27], [10.256, 9.341, 14.232], [5.678, 0.043, 10.781], [6.876, 3.673, 9.192], [5.668, 2.308, 6.793], [3.573, 2.43, 12.83], [1.544, 2.008, 10.516], [7.638, 4.477, 6.309], [7.453, 4.806, 10.214], [6.974, 2.138, 9.71], [7.037, 1.801, 6.053], [3.736, 7.984, 9.089], [2.065, 0.638, 14.69], [10.338, 10.263, 9.77], [4.227, 7.091, 6.682], [0.634, 2.072, 6.861], [2.06, 8.692, 7.163], [1.266, 0.398, 10.282], [3.595, 7.366, 17.305], [3.866, 5.716, 10.546], [8.759, 9.456, 14.831], [0.009, 3.798, 13.691], [6.704, 6.4, 13.248], [10.15, 5.696, 7.294], [8.961, 8.522, 11.711], [1.544, 3.213, 7.599], [5.978, 0.838, 9.44], [6.539, 0.26, 5.676], [0.088, 8.867, 8.996], [5.784, 6.479, 8.658], [7.687, 3.846, 7.807], [4.573, 2.698, 7.919], [6.231, 7.766, 12.605], [4.741, 6.9, 9.855], [0.469, 8.68, 7.414], [9.09, 5.178, 6.168], [5.314, 8.773, 13.492], [5.279, 3.87, 8.834], [1.349, 5.693, 15.762], [10.352, 9.984, 6.638], [0.369, 2.56, 11.456], [0.677, 5.245, 17.141], [9.738, 0.863, 8.768], [0.307, 4.033, 12.154], [5.798, 6.813, 7.051], [8.864, 5.674, 10.267], [4.536, 1.378, 8.875], [9.944, 0.983, 7.168], [3.575, 8.362, 7.5], [5.453, 7.672, 11.113], [6.461, 5.6, 6.222], [2.437, 2.058, 13.919], [6.073, 9.755, 6.893], [6.316, 0.001, 16.718], [9.519, 5.755, 8.787], [6.605, 8.215, 6.741], [3.15, 3.108, 7.258], [6.627, 10.364, 8.308], [1.504, 2.949, 9.187], [10.481, 7.232, 6.896], [4.612, 1.408, 22.914], [8.33, 8.157, 17.384], [1.11, 8.129, 24.304], [1.108, 9.383, 22.721], [8.296, 0.59, 18.829], [6.359, 5.544, 23.204], [10.123, 6.417, 17.594], [1.112, 6.657, 22.916], [6.358, 4.17, 24.674], [8.106, 9.385, 22.721], [9.86, 5.546, 23.204], [4.612, 2.877, 24.306], [0.503, 0.297, 14.156], [2.799, 1.336, 18.247], [1.123, 9.401, 20.498], [1.856, 7.642, 20.105], [8.109, 6.66, 22.914], [0.913, 2.146, 18.548], [3.219, 2.597, 19.939], [1.113, 4.132, 22.724], [6.224, 5.24, 21.17], [4.629, 7.842, 19.804], [6.072, 4.518, 17.259], [3.159, 6.532, 19.125], [4.651, 3.961, 20.503], [2.862, 1.73, 24.732], [2.859, 4.171, 24.682], [4.723, 5.037, 18.751], [7.854, 4.242, 20.524], [9.855, 1.731, 24.731], [2.862, 6.981, 24.732], [6.324, 2.848, 19.946], [1.633, 10.158, 18.719], [9.395, 2.348, 18.151], [10.137, 8.43, 12.846], [6.359, 9.421, 24.679], [8.11, 1.413, 22.906], [4.61, 6.66, 22.912], [7.394, 8.141, 19.85], [9.857, 0.295, 23.205], [6.142, 1.388, 18.221], [6.358, 6.978, 24.731], [9.86, 6.981, 24.73], [4.616, 9.384, 22.719], [4.607, 4.132, 22.723], [2.859, 0.295, 23.204], [8.172, 4.578, 15.159], [2.85, 10.419, 21.118], [1.109, 1.408, 22.921], [4.602, 9.598, 20.625], [4.611, 8.129, 24.304], [9.876, 8.711, 19.561], [2.86, 9.422, 24.673], [8.11, 2.879, 24.3], [8.25, 9.852, 20.472], [9.984, 0.137, 21.153], [8.11, 4.137, 22.718], [6.364, 1.728, 24.729], [8.109, 8.129, 24.305], [9.858, 4.172, 24.675], [6.362, 0.292, 23.203], [3.043, 5.254, 20.924], [4.589, 2.359, 17.585], [9.348, 2.999, 15.085], [8.902, 6.9, 19.196], [7.696, 5.28, 18.779], [1.11, 2.881, 24.308], [7.412, 2.872, 17.44], [2.861, 5.543, 23.209], [9.855, 9.422, 24.676], [5.327, 4.098, 15.512], [1.718, 5.104, 18.393], [0.539, 8.449, 15.345], [5.933, 8.248, 17.762], [2.741, 7.401, 15.173], [9.568, 1.374, 16.376], [6.462, 6.37, 16.555], [10.197, 3.916, 16.924], [1.154, 3.713, 20.34], [7.873, 2.137, 14.066], [8.571, 6.793, 15.573], [9.353, 2.992, 20.049], [3.929, 9.854, 11.932], [6.386, 4.051, 13.669], [7.536, 8.762, 12.41], [10.14, 9.719, 17.302], [2.202, 0.817, 16.284], [3.95, 4.026, 12.649], [6.742, 0.207, 14.495], [4.905, 1.589, 13.116], [9.482, 5.66, 20.792], [6.369, 0.033, 21.031]]}, "structure_after_r2SCAN": {"cell_angstrom": [10.5, 10.5, 30.0], "elements": "O O O O O O O O O O Si O O Si O Si O Si Si Si O O Si O Si Si O O O O O O O O O Si Si Si Si O O O O Si Si Si Si O O O O O O Si O Si Si Si O Si Si O O O Si O O O O O O O O O Hf O O Hf O O O O Hf Hf O Hf Hf O O O O O O O Hf Hf Hf O O O Hf O O O O Hf O O O O O Hf Hf O O O O Hf O O O Hf Hf O O Hf Hf O O O Hf O Hf O O Hf Hf O Hf O Hf O O O O La La O O O Pm O Pm O La Pm O Pm O O La O O O", "tags": "11111101011001100110110011000111111010000000110010101101010001010100000021221212222211112112111112211221111222121222221121212211222221111121221111111111111111111111", "positions_angstrom": [[1.633, 4.797, 11.705], [3.123, 6.736, 12.825], [9.268, 9.908, 10.896], [2.965, 1.994, 11.265], [9.62, 4.883, 11.392], [3.982, 0.334, 18.618], [4.453, 9.65, 7.03], [2.696, 10.068, 13.933], [8.537, 1.467, 6.581], [8.758, 7.222, 10.766], [3.101, 5.435, 11.93], [7.376, 3.233, 5.268], [0.946, 4.693, 7.27], [10.07, 9.5, 14.186], [5.649, 0.048, 10.77], [6.876, 3.673, 9.192], [5.668, 2.308, 6.793], [3.527, 2.532, 12.753], [1.524, 2.01, 10.507], [7.638, 4.477, 6.309], [7.428, 4.829, 10.194], [6.98, 2.136, 9.693], [7.037, 1.801, 6.053], [3.736, 7.984, 9.089], [1.837, 0.823, 14.524], [10.332, 10.263, 9.771], [4.227, 7.091, 6.682], [0.634, 2.072, 6.861], [2.06, 8.692, 7.163], [1.265, 0.39, 10.279], [3.066, 7.575, 17.134], [3.821, 5.716, 10.465], [8.547, 9.566, 14.734], [-0.038, 3.8, 13.647], [6.564, 6.527, 13.253], [10.15, 5.696, 7.294], [8.905, 8.544, 11.69], [1.544, 3.213, 7.599], [5.978, 0.838, 9.44], [6.539, 0.26, 5.676], [0.088, 8.867, 8.996], [5.784, 6.479, 8.658], [7.687, 3.846, 7.807], [4.573, 2.698, 7.919], [6.132, 7.884, 12.556], [4.724, 6.9, 9.839], [0.469, 8.68, 7.414], [9.09, 5.178, 6.168], [5.23, 8.918, 13.416], [5.279, 3.87, 8.834], [0.938, 5.811, 15.625], [10.352, 9.984, 6.638], [0.326, 2.548, 11.415], [0.125, 5.467, 16.953], [9.738, 0.863, 8.768], [0.27, 4.021, 12.116], [5.798, 6.813, 7.051], [8.846, 5.686, 10.261], [4.536, 1.378, 8.875], [9.944, 0.983, 7.168], [3.575, 8.362, 7.5], [5.408, 7.693, 11.074], [6.461, 5.6, 6.222], [2.303, 2.209, 13.741], [6.073, 9.755, 6.893], [5.85, 0.225, 16.605], [9.519, 5.755, 8.787], [6.605, 8.215, 6.741], [3.15, 3.108, 7.258], [6.627, 10.364, 8.308], [1.504, 2.949, 9.187], [10.481, 7.232, 6.896], [4.042, 1.705, 22.637], [7.736, 8.376, 17.173], [0.539, 8.426, 24.027], [0.537, 9.68, 22.444], [7.801, 0.781, 18.636], [5.788, 5.842, 22.926], [9.496, 6.622, 17.225], [0.542, 6.955, 22.639], [5.788, 4.467, 24.397], [7.535, 9.682, 22.444], [9.289, 5.844, 22.927], [4.041, 3.175, 24.028], [0.279, 0.47, 13.98], [2.275, 1.58, 18.076], [0.561, 9.706, 20.236], [1.4, 7.983, 19.964], [7.538, 6.958, 22.637], [0.439, 2.402, 18.408], [2.667, 2.88, 19.758], [0.542, 4.429, 22.447], [5.687, 5.521, 20.902], [4.11, 8.084, 19.587], [5.519, 4.602, 17.129], [2.611, 6.794, 18.969], [4.107, 4.222, 20.284], [2.291, 2.027, 24.454], [2.288, 4.468, 24.405], [4.144, 5.302, 18.549], [7.322, 4.494, 20.298], [9.284, 2.029, 24.454], [2.291, 7.279, 24.455], [5.808, 3.104, 19.8], [1.027, 10.405, 18.419], [8.912, 2.5, 18.023], [10.05, 8.487, 12.859], [5.788, 9.719, 24.402], [7.539, 1.71, 22.628], [4.039, 6.957, 22.635], [6.859, 8.311, 19.631], [9.286, 0.592, 22.928], [5.668, 1.578, 18.147], [5.788, 7.276, 24.454], [9.289, 7.278, 24.453], [4.045, 9.681, 22.442], [4.036, 4.43, 22.446], [2.288, 0.593, 22.927], [8.01, 4.788, 14.897], [2.276, 10.748, 20.826], [0.538, 1.705, 22.644], [4.004, 9.846, 20.37], [4.04, 8.426, 24.026], [9.348, 8.901, 19.321], [2.289, 9.719, 24.396], [7.539, 3.176, 24.023], [7.697, 10.017, 20.254], [9.409, 0.393, 20.88], [7.539, 4.434, 22.441], [5.794, 2.025, 24.451], [7.538, 8.427, 24.028], [9.287, 4.47, 24.398], [5.791, 0.59, 22.926], [2.471, 5.517, 20.7], [4.213, 2.717, 17.513], [9.129, 3.172, 14.952], [8.344, 7.109, 18.921], [7.133, 5.497, 18.528], [0.539, 3.178, 24.031], [6.95, 3.044, 17.323], [2.29, 5.84, 22.931], [9.284, 9.72, 24.399], [5.066, 4.122, 15.298], [1.057, 5.438, 18.298], [0.361, 8.772, 15.388], [5.369, 8.423, 17.558], [2.338, 7.466, 15.024], [9.124, 1.503, 16.224], [5.88, 6.505, 16.324], [9.749, 4.068, 16.801], [0.65, 3.989, 20.109], [7.657, 2.37, 13.874], [7.879, 6.975, 15.394], [8.874, 3.282, 19.854], [3.8, 9.92, 11.866], [6.245, 4.188, 13.564], [7.467, 8.802, 12.325], [9.543, 9.85, 17.113], [1.937, 1.133, 16.092], [3.928, 4.121, 12.553], [6.555, 0.466, 14.487], [4.845, 1.698, 13.066], [8.936, 5.939, 20.541], [5.8, 0.278, 20.687]]}, "notes_on_the_results": {"known_limit": "Where our DFT code holds a lanthanide's 4f shell in the core, it uses pslibrary's PAW files with an added f projector. That projector was set by agreement with VASP, so a repeat in VASP isn't wholly independent. "}, "run_times": ["melt and quench of 2 cells with the learned potential PET-MAD, 64 runs (164 atoms): 2,078 to 4,706 s each on 4 vCPUs (AMD EPYC, Intel Xeon).", "r²SCAN relaxation in our DFT code, 128 runs (164 atoms): 149 to 1,070 s each on 16 vCPUs (AMD EPYC, Intel Xeon).", "HSE06 single point in our DFT code, 4 runs (164 atoms): 526 to 915 s each on 16 vCPUs (AMD EPYC, Intel Xeon)."]}